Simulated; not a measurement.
{"formula": "Cr0.25Zr0.75N", "space_group": "Fm-3m", "property": "random alloy", "of": {"alloy": "Cr1-xZrxN", "x": 0.75}, "method": {"name": "r²SCAN on a special quasirandom cell of 64 atoms, at 0 K and without the entropy of mixing", "program": "The DFT code, and icet 4.0 for the arrangement", "known_error": "We have no test on such alloys, and in our tests on eight alloys of two metals, the mixing energy missed the measured or fitted one by 17 meV per atom on average, and by 48 in Cu–Au."}, "notes": ["The cell's spins were started in the antiferromagnetic order that was found for CrN. No other start was tried, so a lower state may exist, and a real alloy's spins may be disordered. The mixing energy is taken from each end member's own lowest state, which for ZrN has no moments.", "In our tests on metals, r²SCAN made strong magnets' moments 14% too large on average, and gave moments to many that have no magnetic order, which can also shift a mixing energy.", "Without a U, r²SCAN's gap in a compound with moments on an open d shell can be several times too narrow, or missing.", "The distances are means over each shared site's 6 nearest atoms."], "values": {"mixing_energy_meV_per_atom": 82.4, "interaction_parameter_eV_per_shared_site": 0.879, "formation_energy_eV_per_atom": -1.586, "net_spin_moment_μB_per_atom": null, "mean_sizes_of_spin_moments_in_atomic_spheres_μB": {"Cr": 2.51}, "density_g_per_cm3": 6.92, "volume_Å3_per_atom": 11.46, "volume_above_vegards_law_percent": 2.3, "mean_nearest_neighbour_distances_Å": {"Cr–N": 2.2, "Zr–N": 2.27}}, "structure": {"cell": {"a": 4.509}, "sites": [[{"Cr": 0.25, "Zr": 0.75}, "4a", 0, 0, 0], ["N", "4b", 0.5, 0.5, 0.5]], "relaxed_in": "r²SCAN", "starting_structure": "one between the relaxed CrN and ZrN, both begun in the structure of CrN, which is a measured one from the Crystallography Open Database"}, "ground_state": {"method": "r²SCAN", "program": "dft", "energy_above_hull_meV_per_atom": 95}, "notes_on_the_results": {"notes": ["The cell has no gap in r²SCAN, so HSE06 wasn't run.", "Among measured and predicted phases the hull is of ZrN (P6_3/mmc) and CrN (Fm-3m), and lies 13 meV per atom below the end members in this structure, from which the mixing energy is taken.", "The mixing energy takes the end members on the cell's own k-points, and would be 81.9 meV per atom with them on their usual meshes. In our tests on small cells of metals, the k-points left errors of up to 4 meV per atom in the mixing energy.", "The cell's net moment of 0.07 μB per atom doesn't count as a value, since it depends on how this one arrangement shares the atoms between the two directions of spin.", "The structure is the supercell's average, in CrN's symmetry, and the atoms lie up to 0.20 Å from its sites. A learned potential took the relaxation's first steps, and DFT finished it.", "The formation energy is relative to antiferromagnetic bcc Cr, ω-Zr (lower in r²SCAN than its usual form) and N₂ molecules.", "The ZrN on the hull lies 16 meV per atom below a measured form, which is in space group Fm-3m (COD 1538058)."]}, "run_times": {"this_property": ["r²SCAN single point, 13 runs: from 2 s (2 atoms, 8×8×8 k-mesh, spin-polarised) to 16 s (8 atoms, 1,024 k-points, spin-polarised, light settings) on 4 vCPUs, summing to 96 s.", "r²SCAN single point, 2 runs (8 atoms, 1,024 k-points, spin-polarised, light settings): 7 to 9 s each on 16 vCPUs (AMD EPYC).", "r²SCAN relaxation, 6 runs (spin-polarised): from 5 s (2 atoms, 17×17×17 k-mesh, 6 steps) to 13 s (8 atoms, 256 k-points, 7 steps) on 4 vCPUs, summing to 53 s.", "r²SCAN relaxation, 2 runs (8 atoms, spin-polarised): 6 s (270 k-points, 8 steps) and 8 s (486 k-points, 7 steps) on 16 vCPUs.", "r²SCAN single point with band energies, 4 runs: from 5 s (2 atoms, 12×12×12 k-mesh, bands at 256 k-points) to 17 s (8 atoms, 864 k-points, bands at 301 k-points, spin-polarised) on 4 vCPUs, summing to 43 s.", "The learned potential PET-MAD, first guess at the structure, which DFT may not use (2 atoms): 11 s on 4 vCPUs (AMD EPYC).", "r²SCAN single point, 6 runs (2 atoms): from 3 s (7×7×7 k-mesh, spin-polarised) to 4 s (16×16×16 k-mesh) on 4 vCPUs (AMD EPYC), summing to 20 s.", "r²SCAN single point, 2 runs (spin-polarised): 13 s (8 atoms, 1,024 k-points) and 4.1 min (64 atoms, 128 k-points) on 16 vCPUs.", "r²SCAN relaxation, 3 runs (2 atoms, 4 steps): from 4 s (11×11×11 k-mesh) to 5 s (20×20×20 k-mesh) on 4 vCPUs (AMD EPYC), summing to 14 s.", "r²SCAN relaxation (64 atoms, 54 k-points, spin-polarised, 7 steps): 4.6 min on 16 vCPUs (Intel Xeon).", "The learned potential PET-OMat, relaxations of the shaken end members, with the choice of their supercell (64 atoms): 17 s on 4 vCPUs (AMD EPYC).", "icet and the learned potential PET-OMat, search for a special quasirandom structure, and its relaxation to start DFT from (64 atoms): 30 s on 4 vCPUs (AMD EPYC).", "Together these used 2.8 vCPU-hours.", "Its runs, timed or not, include those on its pure end members."]}}